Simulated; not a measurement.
{"formula": "Cs3RbCd2Cl8", "space_group": "P-3m1", "property": "band gap", "method": {"name": "HSE06, without phonons or spin–orbit coupling, but for the values that name the coupling", "program": "dft"}, "values": {"band_gap_eV": 5.52, "gap_type": "direct", "valence_top_at": "Γ", "conduction_bottom_at": "Γ", "least_direct_gap_eV": 5.52, "band_gap_with_spin_orbit_eV": 5.48}, "structure": {"cell": {"a": 7.673, "c": 9.931}, "sites": [["Cs", "1a", 0, 0, 0], ["Cs", "2d", "1/3", "2/3", 0.3937], ["Rb", "1b", 0, 0, 0.5], ["Cd", "2d", "1/3", "2/3", 0.8242], ["Cl", "2d", "1/3", "2/3", 0.0654], ["Cl", "6i", 0.1694, 0.8306, 0.7056]], "relaxed_in": "r²SCAN+rVV10", "starting_structure": "a calculated one from the Alexandria database"}, "ground_state": {"method": "r²SCAN+rVV10", "program": "dft", "energy_above_hull_meV_per_atom": 97, "band_gap_eV": 4.71, "magnetic_order": "none"}, "notes_on_the_results": {"notes": ["The gap with spin–orbit coupling is HSE06's, less the 0.04 eV that the coupling takes from the gap in r²SCAN on this structure."], "on_the_method": {"known_error": "In our tests on ten ionic halides to which it gave 4 to 6 eV, HSE06 was 1.1 to 2.6 eV narrower than the measured band gap."}}, "run_times": {"this_property": ["HSE06 single point with band energies (14 atoms, 18 k-points, bands at 2 k-points): 18 s on 16 vCPUs (AMD EPYC).", "r²SCAN single point, 2 runs (14 atoms): 11 s (18 k-points) and 17 s (100 k-points) on 4 vCPUs (Intel Xeon).", "r²SCAN single point with band energies, 2 runs (14 atoms, 18 k-points): 11 s (bands at 3 k-points) and 16 s (bands at 24 k-points) on 4 vCPUs (Intel Xeon).", "r²SCAN+SOC single point with band energies (14 atoms, 18 k-points, with a search for the band edges over many further k-points): 17 s on 16 vCPUs (Intel Xeon).", "Together these used 13 vCPU-minutes.", "Of these, the runs added for a study of the band edges with spin–orbit coupling (methods run: r²SCAN, r²SCAN+SOC) used 8.2 vCPU-minutes.", "A calculation may also rest on runs that weren't added for it."]}}